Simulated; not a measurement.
{"formula": "AgCdInF6", "space_group": "P4_2nm", "property": "band gap", "method": {"name": "HSE06, without phonons or spin–orbit coupling, but for the values that name the coupling", "program": "dft", "known_error": "In our tests on 80 compounds of Cu or Ag, HSE06 missed the measured gap by 0.35 eV on average, and was usually too narrow."}, "values": {"band_gap_eV": 2.98, "gap_type": "indirect", "valence_top_at": "R", "conduction_bottom_at": "Γ", "least_direct_gap_eV": 3.14, "least_direct_gap_at": "Γ", "band_gap_with_spin_orbit_eV": 2.93}, "structure": {"cell": {"a": 5.184, "c": 10.43}, "sites": [["Ag", "2a", 0, 0, 0], ["Cd", "2a", 0, 0, 0.3309], ["In", "2a", 0, 0, 0.666], ["F", "4c", 0.1778, 0.1778, 0.5085], ["F", "4c", 0.1997, 0.1997, 0.8084], ["F", "4c", 0.217, 0.217, 0.1795]], "relaxed_in": "r²SCAN", "starting_structure": "a calculated one from the Alexandria database"}, "ground_state": {"method": "r²SCAN", "program": "dft", "energy_above_hull_meV_per_atom": 33, "band_gap_eV": 1.48, "magnetic_order": "none"}, "notes_on_the_results": {"notes": ["The gap with spin–orbit coupling is HSE06's, less the 0.05 eV that the coupling takes from the gap in r²SCAN on this structure."]}, "run_times": {"this_property": ["HSE06 single point (18 atoms, 64 k-points): 55 s on 16 vCPUs (Intel Xeon).", "r²SCAN+SOC single point with band energies (18 atoms, 75 k-points, with a search for the band edges over many further k-points): 92 s on 16 vCPUs (Intel Xeon).", "Together these used 39 vCPU-minutes.", "Of these, the runs added for a study of the band edges with spin–orbit coupling (methods run: r²SCAN+SOC) used 25 vCPU-minutes.", "A calculation may also rest on runs that weren't added for it."]}}